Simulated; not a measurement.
{"material": "amorphous Si₇₆Ca₂₄ oxide", "family": "silicate glasses and oxynitrides", "design": {"base": "Si", "second": "Ca", "second_percent": 24, "third": null, "third_percent": 0, "fourth": null, "fourth_percent": 0, "nitrogen": 0}, "nominal_atomic_percent": {"Ca": 8.7, "O": 63.77, "Si": 27.54}, "method": "One cell of this glass, which learned potentials quenched from the melt and DFT then relaxed. One cell's values scatter about the glass's. Springs kept the hot anions from pairing. So fast a quench leaves more disorder than a real glass has, and the composition may really crystallise or unmix. VASP then calculated the cells in r²SCAN+rVV10 at one k-point, without spin. A cell counts as relaxed if no force is over 0.15 eV/Å. A learned potential proposes how the ions follow a strain or a field, and directions in which it slides are pinned. That can leave one cell's modulus a fifth too high. The moduli are Voigt's averages, an upper bound. Neighbours are counted within 1.32 times the cation's usual distance to its three nearest anions, and their means are over the cations. The mean bond length averages each kind of bond's median. The formation energy is from the elements' crystals and molecules, whose runs had their own cutoff and k-meshes, with no correction. The electrons' responses are plain r²SCAN's. The spectrum is of independent electrons on a finer mesh, with the empty bands raised by HSE06's shift. Tauc's line is fitted where α is 30,000 to 200,000 per cm, and no gap is given where it ends well below the cells' lowest transitions. The index is at 633 nm, from ε∞ in a finite field, with that spectrum's dispersion.", "check_against_measurements": {"summary": "Against measurements on dense films and bulk glasses of oxides and oxynitrides, this method's mean error, and its root-mean-square error in a change, were: density 1% low and 5% (45 cases); Young's modulus 18% low and 21% (29 cases); index 1% high and 3% (34 cases); dielectric constant κ 3% low and 37% (76 cases); Tauc gap 13% low and 23% (31 cases, and 1 with no value). Over amorphous materials of all sorts, they were 1% high and 2% for 50 bond lengths, and 1% high and 13% for 53 coordination numbers. No formation energy or thermal conductivity was compared.", "properties": {"density": {"bar": "met", "least_change_taken_as_resolved": "12%"}, "Young's modulus": {"bar": "missed, with an error in a change of 21% (23% among films), against a bar of 11% and 64% for predicting no change", "least_change_taken_as_resolved": "26%"}, "refractive index": {"bar": "missed, with an error in a change of 4.1% among films, against a bar of 3.5% and 19% for predicting no change", "least_change_taken_as_resolved": "7%"}, "dielectric constant κ": {"bar": "missed, with an error in a change of 37% (45% among films), against a bar of 15% and 90% for predicting no change", "least_change_taken_as_resolved": "57%"}, "Tauc gap": {"bar": "missed, with an error in a change of 23%, against a bar of 9% and 39% for predicting no change", "least_change_taken_as_resolved": "26%"}, "mean bond length": {"bar": "missed, with an error in a change of 2.7% among films, against a bar of 2% and 22% for predicting no change", "least_change_taken_as_resolved": "4%"}, "mean coordination number": {"bar": "missed, with an error in a change of 13% (15% among films), against a bar of 10% and 69% for predicting no change", "least_change_taken_as_resolved": "17%"}}}, "atoms_in_the_cell": {"Ca": 9, "O": 63, "Si": 27}, "density_g_per_cm3": 2.734, "youngs_modulus_gpa": 81.176, "mean_coordination": 4.611, "mean_bond_length_angstrom": 1.896, "formation_energy_ev_per_atom": -3.072, "bulk_modulus_gpa": 60.41, "shear_modulus_gpa": 31.808, "failures": [], "structure_from_the_learned_potential": {"cubic_cell_side_angstrom": 10.919, "positions_angstrom": {"Ca": [[7.195, 2.825, 5.247], [7.755, 9.503, 6.272], [4.807, 5.274, 9.526], [0.823, 8.434, 9.837], [1.044, 4.442, 9.062], [3.574, 9.662, 5.482], [9.928, 3.92, 5.466], [5.845, 1.111, 2.724], [5.131, 8.924, 0.485]], "O": [[10.455, 10.65, 3.693], [3.675, 4.202, 2.221], [4.75, 1.575, 9.768], [5.163, 7.464, 9.341], [7.346, 3.989, 9.672], [5.548, 5.99, 2.608], [6.011, 5.501, 6.953], [4.685, 0.217, 1.08], [1.938, 6.735, 2.619], [2.551, 2.043, 5.779], [7.489, 2.573, 1.183], [3.531, 5.388, 7.336], [8.647, 1.08, 10.139], [8.443, 3.203, 7.295], [4.749, 0.955, 4.713], [1.822, 9.374, 3.539], [8.091, 0.659, 5.133], [1.345, 10.089, 5.875], [9.343, 5.424, 8.526], [0.394, 1.24, 10.261], [10.178, 9.406, 0.116], [4.425, 0.934, 7.239], [1.857, 6.824, 5.89], [4.795, 9.968, 9.102], [6.461, 7.235, 4.933], [1.647, 6.549, 8.656], [1.25, 4.246, 1.697], [5.933, 3.316, 3.254], [8.355, 4.93, 1.03], [3.843, 7.95, 3.894], [10.037, 9.621, 5.877], [7.93, 5.003, 5.241], [5.639, 9.035, 6.884], [10.563, 6.212, 1.5], [8.281, 0.714, 2.56], [0.893, 10.376, 8.348], [8.342, 7.103, 2.556], [1.938, 1.939, 8.349], [8.119, 9.387, 3.842], [2.901, 2.209, 0.771], [10.328, 6.163, 6.289], [2.87, 4.534, 10.511], [9.884, 3.298, 9.655], [10.008, 2.288, 1.212], [6.823, 0.596, 8.292], [5.733, 4.38, 0.706], [7.626, 9.248, 1.191], [0.096, 1.288, 6.553], [10.17, 7.97, 8.356], [4.475, 5.708, 4.809], [3.383, 8.153, 7.495], [2.646, 0.087, 10.202], [0.006, 7.935, 4.34], [8.061, 7.16, 6.933], [5.927, 8.355, 2.803], [8.974, 3.013, 3.593], [8.646, 7.257, 10.857], [0.832, 3.778, 6.887], [7.84, 9.539, 9.618], [0.35, 5.372, 4.038], [3.144, 8.543, 1.265], [4.83, 3.331, 6.113], [9.323, 10.805, 7.831]], "Si": [[5.231, 7.024, 3.834], [0.424, 9.539, 4.574], [8.983, 6.387, 1.258], [8.856, 10.875, 3.913], [4.656, 4.977, 6.195], [1.341, 2.279, 6.836], [4.872, 8.556, 8.195], [9.523, 6.775, 7.606], [8.226, 0.063, 8.963], [8.756, 2.256, 2.233], [0.436, 6.63, 5.132], [5.254, 4.433, 2.358], [7.173, 6.175, 5.956], [4.145, 1.835, 5.89], [3.759, 1.022, 0.073], [8.687, 3.932, 8.661], [8.704, 8.91, 10.871], [2.534, 6.747, 7.362], [1.479, 0.665, 9.257], [2.646, 8.211, 2.729], [7.264, 3.955, 0.385], [9.934, 1.935, 10.574], [5.225, 0.548, 8.59], [2.684, 3.812, 1.015], [7.518, 8.491, 2.64], [0.813, 5.617, 2.457], [10.832, 10.588, 6.943]]}}, "structure_relaxed_by_dft": {"cubic_cell_side_angstrom": 10.891, "positions_angstrom": {"Ca": [[7.175, 2.814, 5.251], [7.72, 9.47, 6.254], [4.83, 5.239, 9.485], [0.842, 8.427, 9.804], [1.043, 4.425, 9.056], [3.56, 9.636, 5.471], [9.901, 3.921, 5.441], [5.836, 1.067, 2.741], [5.137, 8.9, 0.474]], "O": [[10.44, 10.647, 3.678], [3.656, 4.22, 2.229], [4.749, 1.587, 9.753], [5.163, 7.434, 9.319], [7.32, 3.971, 9.634], [5.559, 5.974, 2.608], [5.986, 5.488, 6.946], [4.695, 0.202, 1.08], [1.942, 6.718, 2.596], [2.533, 2.049, 5.75], [7.459, 2.543, 1.173], [3.505, 5.371, 7.32], [8.627, 1.063, 10.131], [8.431, 3.198, 7.262], [4.726, 0.926, 4.706], [1.824, 9.356, 3.527], [8.043, 0.653, 5.122], [1.337, 10.057, 5.867], [9.327, 5.415, 8.514], [0.407, 1.232, 10.254], [10.158, 9.368, 0.111], [4.393, 0.93, 7.229], [1.852, 6.823, 5.866], [4.792, 9.943, 9.087], [6.443, 7.235, 4.934], [1.603, 6.527, 8.634], [1.242, 4.231, 1.675], [5.911, 3.288, 3.25], [8.338, 4.893, 1.023], [3.833, 7.934, 3.879], [9.998, 9.605, 5.846], [7.905, 4.996, 5.228], [5.604, 9.008, 6.857], [10.539, 6.203, 1.476], [8.264, 0.701, 2.553], [0.893, 10.356, 8.329], [8.318, 7.069, 2.549], [1.931, 1.954, 8.328], [8.12, 9.353, 3.838], [2.91, 2.2, 0.791], [10.295, 6.163, 6.272], [2.882, 4.513, 10.471], [9.862, 3.281, 9.625], [9.985, 2.298, 1.22], [6.805, 0.607, 8.266], [5.71, 4.363, 0.703], [7.617, 9.221, 1.184], [0.09, 1.294, 6.532], [10.14, 7.978, 8.341], [4.461, 5.699, 4.795], [3.355, 8.133, 7.507], [2.658, 0.088, 10.169], [10.888, 7.922, 4.308], [8.033, 7.145, 6.936], [5.915, 8.342, 2.799], [8.935, 2.999, 3.597], [8.598, 7.222, 10.815], [0.825, 3.795, 6.868], [7.814, 9.505, 9.579], [0.347, 5.36, 4.02], [3.144, 8.531, 1.245], [4.816, 3.318, 6.099], [9.305, 10.786, 7.812]], "Si": [[5.223, 7.014, 3.825], [0.425, 9.523, 4.551], [8.954, 6.356, 1.246], [8.839, 10.849, 3.915], [4.632, 4.961, 6.181], [1.33, 2.291, 6.813], [4.853, 8.531, 8.181], [9.503, 6.769, 7.597], [8.204, 0.066, 8.938], [8.726, 2.246, 2.23], [0.429, 6.622, 5.11], [5.24, 4.418, 2.358], [7.148, 6.168, 5.951], [4.123, 1.824, 5.874], [3.762, 1.018, 0.085], [8.669, 3.922, 8.635], [8.682, 8.875, 10.829], [2.508, 6.728, 7.35], [1.486, 0.671, 9.236], [2.644, 8.196, 2.709], [7.236, 3.926, 0.379], [9.917, 1.924, 10.556], [5.21, 0.555, 8.573], [2.686, 3.803, 1.013], [7.509, 8.466, 2.637], [0.814, 5.603, 2.437], [10.802, 10.561, 6.923]]}}, "run_times": ["melt and quench on the learned potential PET-MAD-S 1.6 (with VASP's single points, to correct its pressure), 6 runs (99 to 102 atoms): 4,184 to 11,567 s each on 4 vCPUs (AMD EPYC, Intel Xeon).", "r²SCAN+rVV10 relaxation in VASP, 6 runs (99 to 102 atoms): 287 to 3,941 s each on 16 vCPUs (AMD EPYC, Intel Xeon).", "r²SCAN response to a field in VASP, 4 runs (100 to 102 atoms): 1,080 to 2,523 s each on 16 vCPUs (AMD EPYC, Intel Xeon).", "r²SCAN response to a field in VASP (again, by damped steps, as the Born charges had missed their sum rule), 2 runs (102 atoms): 1,259 to 2,587 s each on 16 vCPUs (AMD EPYC, Intel Xeon).", "r²SCAN+rVV10 force constants in VASP, 4 runs (100 to 102 atoms): 637 to 745 s each on 16 vCPUs (AMD EPYC, Intel Xeon).", "r²SCAN+rVV10 elastic constants in VASP, 6 runs (99 to 102 atoms): 782 to 1,673 s each on 16 vCPUs (AMD EPYC, Intel Xeon).", "HSE06 levels in VASP, 4 runs (100 to 102 atoms): 142 to 242 s each on 16 vCPUs (AMD EPYC, Intel Xeon).", "r²SCAN optical spectrum in VASP, 4 runs (100 to 102 atoms): 709 to 1,102 s each on 16 vCPUs (AMD EPYC, Intel Xeon)."]}